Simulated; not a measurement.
{"formula": "Sr3SnAs4", "space_group": "Pnma", "property": "point defect", "of": {"defect": "As vacancy", "site": ["As", "4c", 0.1849, 0.25, 0.7879]}, "method": {"name": "DD-RSH-CAM supercell at one k-point, with the atoms held where r²SCAN+rVV10 left them after a search in PBEsol, and corrected for its size", "program": "VASP 6.6.1, with our DFT code for the band gap and the permittivities, and pydefect 0.10.1 for the correction"}, "notes": ["Charges from +3 to −1 were calculated, in a supercell of 64 atoms whose images lie 13.1 Å apart. There, at one mean-value k-point, away from Γ, VASP relaxed 14 defect structures with PBEsol, and then, with r²SCAN+rVV10, the best at each charge that the defect held. A relaxation stops, often at its first step in the second functional, once it is predicted to gain under 4 meV more in the first or 8 meV in the second, and that gain is counted. One that runs out of steps may have up to 50 meV left. The size correction (after Kumagai and Oba) uses a static permittivity of 19 to 29 by axis. Of three sites it is on the one that is lowest at a charge of +1, by 0.39 and 0.53 eV in PBEsol. Its other charges were started only there, and on another site its levels may differ.", "VASP then ran DD-RSH-CAM on three of the defect's structures and on the perfect cell, with the atoms held. Those are the states that were stable in r²SCAN or might become so, and the hybrid hasn't tested any other charge. The valence-band top is the perfect cell's highest level, moved by r²SCAN's step from its k-point to the true top, and the gap of 1.2 eV is DD-RSH-CAM's by our DFT code. These values leave out spin–orbit coupling, which hardly changes the ground state's gap. DD-RSH-CAM's share of exact exchange falls from 100% at short range to 8% at long range, which is the inverse of the crystal's electronic permittivity, and is half way between at 0.4 Å."], "caution": "Some of these results are doubtful; see the notes after them.", "values": {"host_band_gap_eV": 1.18, "stable_charges": null, "transition_levels": [{"charges": "+1/-1", "above_valence_band_eV": null, "below_conduction_band_eV": null}]}, "structure": {"cell": {"a": 8.546, "b": 10.811, "c": 9.982}, "sites": [["Sr", "4c", 0.156, 0.25, 0.0903], ["Sr", "8d", 0.0514, 0.5536, 0.3102], ["Sn", "4c", 0.265, 0.25, 0.5425], ["As", "4c", 0.0205, 0.25, 0.3897], ["As", "4c", 0.1849, 0.25, 0.7879], ["As", "8d", 0.1304, 0.5327, 0.9603]], "relaxed_in": "r²SCAN+rVV10", "starting_structure": "a calculated one from the Alexandria database"}, "ground_state": {"method": "r²SCAN+rVV10", "program": "our DFT code", "energy_above_hull_meV_per_atom": 83, "magnetic_order": "none"}, "notes_on_the_results": {"notes": ["A carrier is widely spread in the hybrid. In so small a cell its exchange with itself and the size correction then make its level too deep, so that isn't settled.", "As the Fermi level rises through the gap, the defect's charge seems to go from +1 to −1. (+1/−1) isn't settled, and came out 0.94 eV above the valence-band top and 0.24 eV below the conduction-band bottom. It takes more than one electron at once (negative U), and there the charge 0 lies 0.23 eV higher by a hydrogen-like estimate.", "Counting from the valence-band top, the study from r²SCAN+rVV10's energies, in HSE06's gap of 1.1 eV, has (+1/−1) at 0.98 eV. That puts (+1/−1) 0.16 eV below HSE06's conduction-band bottom.", "At a charge of +1, its nearest Sn (at first 2.54 Å away) moves about 0.5 Å inwards, and its 3 nearest Sr (at first 3.03 to 3.09 Å away) move about 0.05 Å outwards. At a charge of −1, its nearest Sn (at first 2.54 Å away) moves about 0.45 Å inwards, and its 3 nearest Sr (at first 3.03 to 3.09 Å away) move about 0.05 Å outwards.", "At a charge of −1 a carrier has a wide orbital, which in so small a cell gains up to 0.12 eV too much by exchange with itself, so it may be bound that much less.", "The study in r²SCAN has these doubts, which the hybrid hasn't tested. A separate search, for the crystal's doping limits, found this defect lower, with a formation energy at the valence-band top of 1.22 eV at a charge of −1 and 3.75 eV at −3, though perhaps on another site. So a stable charge or a level may be missing or wrong here.", "The remaining notes are on the crystal's structure and ground state.", "At its size, the gap in r²SCAN+rVV10 is typically 20 to 40% too narrow, by our tests, and can be under half the real one."], "on_the_method": {"known_error": "This sort of defect wasn't checked systematically, but donors' levels deeper than 0.1 eV were 0.4 eV from measured ones on average, and anion vacancies' 0.2 eV."}}, "run_times": {"this_property": ["Our DFT code, r²SCAN DFPT permittivity and Born charges with their ground state (32 atoms, 36 k-points, 288-point k-mesh for the density and further k-points of its own for the field's response): 13 min on 32 vCPUs (AMD EPYC).", "Our DFT code, RPA@r²SCAN dielectric matrix at one q-point with its ground state (32 atoms, 1 k-point, 3,847 empty bands, 100 eV screening cutoff): 3.9 min on 16 vCPUs (Intel Xeon).", "Our DFT code, DD-RSH-CAM single point (32 atoms, 8 k-points): 2.0 min on 32 vCPUs (AMD EPYC).", "Our DFT code, DD-RSH-CAM's screened stand-in single point with band energies (32 atoms, 8 k-points, bands at 5 k-points): 6.0 min on 32 vCPUs (AMD EPYC).", "Our DFT code, r²SCAN single point, 2 runs (32 atoms): 9 s (54 k-points) and 12 s (3×3×3 k-mesh) on 16 vCPUs (AMD EPYC).", "Our DFT code, r²SCAN single point with band energies, 4 runs (32 atoms, 36 k-points): from 17 s (bands at 4 k-points) to 43 s (bands at 22 k-points) on 16 vCPUs, summing to 2.0 min.", "Our DFT code, HSE06 single point with band energies (32 atoms, 8 k-points, bands at 5 k-points): 3.9 min on 32 vCPUs (AMD EPYC).", "Our DFT code, r²SCAN DFPT Γ-point phonons, permittivity and Born charges with their ground state (32 atoms, 36 k-points, 288-point k-mesh for the density and further k-points of its own for the field's response): 19 min on 32 vCPUs (Intel Xeon).", "pydefect, finite-size charge corrections, 19 runs: 2 to 3 s each on 4 vCPUs, summing to 41 s.", "Its runs, timed or not, include those on the perfect crystal, and the semilocal search for the defect's structures."]}}